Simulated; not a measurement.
{"step": "Ta(CH2)* → Ta* + CH2*", "face": "Al₃Ta(110)", "about": "Part of a network of reactions for the thermal atomic layer deposition of Al3Ta on itself. The slab was cut from the crystal at rev-vdW-DF2's lattice (a = 3.846, c = 8.550 Å), and is 8.1 Å thick, with its lowest 57% of atoms held and Al outermost. In rev-vdW-DF2 it had the lowest surface energy of 23 endings of 9 low-index faces that aren't polar, each in its smallest cell, at chemical potentials midway between those of the film's equilibria with its two neighbouring solids. In rev-vdW-DF2's tests of this slab with Cl, CO and an adatom, a finer k-mesh than the energies' moved an energy of adsorption by up to 0.01 eV (0.7%), a wider cell (where the site was the same) by 0.01 eV (0.6%), and more held layers by 0.04 eV (2.3%), where the percentages are of those energies' mean size.", "method": "Plane-wave PAW DFT in our DFT code. rev-vdW-DF2 made the structures and vibrations, from starts that learned potentials proposed, and r²SCAN+rVV10, optB88-vdW and RPBE are single points on those structures. optB88-vdW is close kin to rev-vdW-DF2, so their agreement shows little, and RPBE has no dispersion, so it binds large fragments too weakly. A star marks what is adsorbed. Each fragment is alone in its cell on a clean face, where a film that grows is crowded and rough. Energies are electronic, with no zero-point energy unless they say so. The slab is Al66Ta18, with its lowest 48 atoms held, in a cell of 1.40 nm² by 25 Å, with a dipole correction. Its k-mesh is 2×2 shifted for structures and 3×3 for energies, which are extrapolated from a Gaussian smearing of 0.2 eV. Each energy had a search for lower electronic states. rev-vdW-DF2's also tested for a magnet, and the other methods have spin only where it found one. Wavenumbers are with the slab held still, so by the reduced mass the stretch of a bond to one of its atoms is too low, by up to about half where that atom is much the lighter. Reactants and products are each at their lowest found, and apart, from runs that aren't among those timed here. Atoms count as bonded within 1.22 times the sum of their covalent radii plus 0.1 Å, and hollows of different stacking aren't told apart.", "search": "The learned potential PET-MAD began 18 scans and 40 guesses with the bonds half made, and refined the lowest, which it also tried at 24 other places. Another learned potential climbed from 32 copies of the lowest tops. DFT tried 3 of the lowest paths, and a lower one may exist. Moves between sites and conformers are taken to be faster than the step. One calculator jumped between all these structures, which is the likely cause of any warning on its trajectory's energy.", "known_errors": ["Against 15 barriers of small molecules on Ru, Rh, Ir and NiAl, derived from measurements (three are those of functionals that match molecular beams, one of them RPBE), the mean absolute error was 0.41 eV (46% of the mean size) in rev-vdW-DF2, 0.50 (55%) in r²SCAN+rVV10, 0.35 (39%) in optB88-vdW and 0.16 (18%) in RPBE. On average rev-vdW-DF2 put the 7 from the gas 0.56 eV (77%) too low, the 5 splittings on the surface 0.29 eV (31%) too low and the 3 recombinations 0.28 eV (22%) too high. In rev-vdW-DF2, 29 differences between them of over 0.2 eV (0.87 on average) were 58% off, and 86% had the right sign. So rev-vdW-DF2 missed our pass mark (0.2 eV and 25%, with differences under 50% off and 85% right in sign). RPBE met it. Trends between faces are barely tested. No measured case had a halogen, a precursor or a large ligand, or was on Mo or a silicide.", "In all 26 whole reactions that were checked against tabulated enthalpies (of metal halides, carbonyls and RuO₄), all four methods put the way from the gaseous precursor to the film too far uphill, by a mean 1.6 to 1.9 eV a molecule (47% to 57% of the mean size). Their spread doesn't show this error, and how it's shared among the steps is unknown.", "A random 162 steps were searched again on PET-MAD alone, about three times as hard and from another seed. In rev-vdW-DF2 its top was over 0.1 eV lower (about 14% of a typical barrier) in 24, and that much higher in 11. Only 10 of the lower ones were converged saddles that lead to the products, and those were at most 0.5 eV lower.", "As a test of the program alone, VASP made r²SCAN+rVV10 single points on the same structures for 1099 steps of smaller fragments without spin. Its barriers differed from our DFT code's by a mean 0.004 eV (0.6% of their mean size), and by at most 0.03."], "outcome": "The top is a saddle that was converged on DFT's forces, with a negative curvature along its mode. DFT relaxations from its two sides gave the structures before and after it. Those could stop at 0.05 eV/Å, so either may be a shelf and no true minimum.", "top_above_the_reactants_eV": {"rev-vdW-DF2": 1.57, "r²SCAN+rVV10": 1.55, "optB88-vdW": 1.51, "RPBE": 1.5, "range": "0.07 eV, 5% of their mean size (0.06 eV without RPBE)"}, "reaction_energy_eV": {"rev-vdW-DF2": 0.68, "r²SCAN+rVV10": 0.83, "optB88-vdW": 0.62, "RPBE": 0.65, "range": "0.21 eV, 30% of their mean size (0.21 eV without RPBE)", "signs": "agree"}, "rates": {"about": "By transition-state theory, at kT/h over the highest in free energy of the top and the two sides, with no tunnelling, diffusion or count of equivalent paths. Where two fragments meet, a constant is per site, and is to be multiplied by both coverages. The adsorbate's atoms vibrate harmonically on a rigid slab, with imaginary modes and those under 50 cm⁻¹ raised to that, which understates the entropy of what is loosely bound.", "°C": [200, 300, 400], "forward": {"rev-vdW-DF2_zero_point_change_to_the_top_eV": 0.03, "rev-vdW-DF2_prefactor_over_the_top_at_300_°C_per_s": "9.4e+11", "log10_rate_constant_per_s": {"rev-vdW-DF2": [-5.1, -2.1, -0.1], "r²SCAN+rVV10": [-4.9, -2.0, 0.1], "optB88-vdW": [-4.4, -1.6, 0.4], "RPBE": [-4.3, -1.5, 0.5], "range": [0.8, 0.6, 0.6], "range_without_RPBE": [0.7, 0.5, 0.5]}}, "backward": {"rev-vdW-DF2_zero_point_change_to_the_top_eV": -0.01, "rev-vdW-DF2_prefactor_over_the_top_at_300_°C_per_s": "2.2e+12", "log10_rate_constant_per_s": {"rev-vdW-DF2": [3.0, 4.6, 5.8], "r²SCAN+rVV10": [4.7, 6.1, 7.0], "optB88-vdW": [2.9, 4.6, 5.7], "RPBE": [3.4, 5.0, 6.1], "range": [1.8, 1.5, 1.3], "range_without_RPBE": [1.8, 1.5, 1.3]}}}, "in_rev-vdW-DF2": {"apart": {"Ta(CH2)*": "Ta to 5 Al and 1 Ta; C to 1 Al", "Ta*": "Ta to 6 Al and 1 Ta", "CH2*": "C to 2 Al"}, "along_the_path": {"before": {"eV_against_the_top_on_the_structures_mesh": -1.18, "parting_Ta1–C2_Å": 2.35, "bonded": "Ta to 5 Al and 1 Ta; C to 2 Al"}, "top": {"eV_against_the_top_on_the_structures_mesh": 0.0, "parting_Ta1–C2_Å": 5.49, "bonded": "Ta to 5 Al and 1 Ta; C to 2 Al"}, "after": {"eV_against_the_top_on_the_structures_mesh": -0.15, "parting_Ta1–C2_Å": 5.82, "bonded": "Ta to 5 Al; C to 2 Al"}}, "at_the_top": {"bonds_to_the_slab_Å": {"Ta1–Al(s)": [2.51, 2.64, 2.65, 2.79, 2.81], "Ta1–Ta(s)": [3.16], "C2–Al(s)": [1.98, 1.99]}, "own_bonds_Å": {"C2–H3": 1.1, "C2–H4": 1.1}, "bader_charge_e": -2.61, "bader_charges_e": {"Ta1": -1.19, "C2": -1.42, "H3": 0.01, "H4": 0.0}, "work_function_eV": {"clean": 4.01, "with_it": 4.0}, "d_band_centre_of_the_bonded_atoms_when_clean_eV": 0.47, "moment_of_the_cell_μB": 0.37, "largest_move_of_a_slab_atom_Å": 0.35, "wavenumbers_cm-1": "26 115 137 143 432 504 559 694 713 1296 2937 3015", "structure_Å": "Ta1 0.00 0.00 1.08; C2 5.07 2.04 1.60; H3 5.07 2.95 2.23; H4 5.06 1.13 2.22; Ta(s) 2.23 -0.02 -1.16; Al(s) -0.46 0.00 -1.39; Al(s) -1.67 -2.04 0.11; Al(s) 0.96 2.25 0.07; Al(s) 0.97 -2.26 0.09; Al(s) -1.66 2.02 0.12; Al(s) 6.46 2.09 0.19; Al(s) 3.67 2.14 0.20"}}, "doubts": ["Some of these results are doubtful; see the notes after them."], "notes_on_the_results": {"doubts": ["On a rigid slab the saddle has no imaginary mode, so its lowest one is left out of the rates."]}, "run_times": ["a search for a fragment's poses with the learned potential PET-MAD (88 atoms): 131 s on 16 vCPUs (AMD EPYC).", "a search for a step's saddles with the learned potential PET-MAD (88 atoms): 959 s on 16 vCPUs (AMD EPYC).", "rev-vdW-DF2 search for a saddle and its ends in our DFT code, with the learned potential PET-MAD choosing the steps, 2 runs (88 atoms): 1,047 to 2,448 s each on 16 vCPUs (AMD EPYC).", "rev-vdW-DF2 relaxation of a slab in our DFT code (84 atoms): 35 s on 16 vCPUs (AMD EPYC).", "rev-vdW-DF2 single point on a slab in our DFT code, with a search for lower electronic states, 3 runs (84 to 88 atoms): 18 to 329 s each on 16 vCPUs (AMD EPYC).", "r²SCAN+rVV10 single point on a slab in our DFT code, with a search for lower electronic states, 2 runs (84 to 88 atoms): 126 to 342 s each on 16 vCPUs (AMD EPYC).", "optB88-vdW single point on a slab in our DFT code, with a search for lower electronic states, 2 runs (84 to 88 atoms): 29 to 270 s each on 16 vCPUs (AMD EPYC).", "RPBE single point on a slab in our DFT code, with a search for lower electronic states, 2 runs (84 to 88 atoms): 28 to 379 s each on 16 vCPUs (AMD EPYC, Intel Xeon).", "searches for saddles and their ends with a learned potential, and not DFT (88 atoms): 9 s on one shared H100.", "rev-vdW-DF2 force constants of an adsorbate by finite differences in our DFT code (88 atoms): 681 s on 16 vCPUs (AMD EPYC)."]}